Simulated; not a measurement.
{"material": "Mg₂Au on Ge(111)", "family": "metallic compounds on silicon and germanium", "design": {"semiconductor": "Ge", "face": "(111)", "contact": "Mg2Au"}, "name": "Mg₂Au on Ge(111)", "semiconductor": "Ge", "semiconductor_face": "(111)", "contact": "Mg2Au", "contact_structure": "relaxed from COD 1510233", "contact_space_group": "Pnma", "spin": "none, so any magnetic order is left out", "terminating_element": null, "segregated_element": null, "method": "Periodic cells of alternating semiconductor and contact, each with two interfaces and its own orientation of the contact, which takes the strain. The learned potential PET-MAD chose each cell's endings and arrangement. Our DFT code then relaxed all but the semiconductor's middle in r²SCAN (PAW, 480 eV). A barrier joins r²SCAN's Fermi level to the bulk's HSE06 band edges through the electrostatic potential in that middle, with spin–orbit coupling in the valence edge. It and the interface energy are means of the cell's two interfaces. The interface energy is against the bulk semiconductor and the strained contact, whose strain energy is the learned potential's, at the chemical potentials given, which are in the middle of any range that is left free, and against the pure element for any added atoms. That with no reservoir has each cell at the potentials that favour it least, of those that the two crystals allow. A relaxation has settled once its forces are under 0.12 eV/Å and the next step promises under 0.03 eV, or once they are under 0.35 eV/Å and two steps have gained under 0.03 eV.", "check_against_measurements": {"summary": "This method failed its comparison with measurements on such contacts. Against published barriers of 12 compound contacts on Si and Ge, half of them sputtered nitrides and most with one reading, it was 0.30 eV off (root mean square). The difference between two contacts was 0.36 eV off, which is worse than the 0.26 eV of predicting none, and had the right sign in only 7 of 18 pairs that differ by 0.2 eV or more. Three of the nitrides, including the worst miss, had an amorphous layer at the interface, which the calculation lacks, but it fails without them too. SiGe and interface energies are unchecked. So these values are this method's, and aren't known to be a real contact's.", "properties": {}}, "known_limit": "In the comparison with measurements, six of the seven contacts on Ge whose electron barriers were calculated under 0.35 eV measure 0.49 to 0.60 eV. So a low calculated electron barrier on Ge, or a high one for holes, is probably not a real contact's.", "notes": ["with one cell, the barrier is that of the arrangement found, and another search could give a different one", "every interface is clean and at 0 K; the search lets the outer 3 to 4 Å of each crystal mix, which for a reactive metal can take up most or all of the contact, as that may be only 11 Å thick", "the search is short and can miss the lowest arrangement, and the barriers have no image lowering or band bending", "the k-mesh is shifted to leave out the zone's centre, so states at a band's very edge aren't sampled; a negative barrier means that the Fermi level lies in the band, and its size is rough", "VASP supplied the band edges' small steps from the k-mesh to the true extrema, and the spin–orbit shift"], "caution": "Some of these results are doubtful; see the notes after them.", "electron_barrier_eV": 0.64, "hole_barrier_eV": 0.02, "hse06_band_gap_eV": 0.65, "interface_energy_J_per_m2": 0.67, "interface_energy_with_no_reservoir_J_per_m2": 0.81, "values_are": "means over the cells", "cells_without_a_result": 0, "barrier_standard_error_eV": 0.14, "barrier_standard_error_is": "from the 0.14 eV by which such a contact's cells usually scatter", "chemical_potentials_against_the_elements_eV": {"Ge": 0.0, "Mg": -0.39, "Au": -0.78}, "cells": [{"contact_face": "(100)", "contact_strains_percent": [3.9, -4.4], "area_angstrom2": 111.6, "formula": "Au24Ge129Mg53", "electron_barrier_eV": 0.64, "hole_barrier_eV": 0.02, "interface_energy_J_per_m2": 0.67, "k_mesh": [4, 2, 1], "largest_force_eV_per_angstrom": 0.038, "relaxation_settled": true, "thickest_mixed_layer_angstrom": 0.5, "contact_atoms": 77, "contact_atoms_over_3.6_angstrom_from_the_semiconductors": 53, "structure_from_the_learned_potential": {"lattice_angstrom": [[8.027, 0.0, 0.0], [0.0, 13.902, 0.0], [-2.553, -2.397, 40.227]], "species": ["Mg", "Mg", "Mg", "Mg", "Au", "Au", "Mg", "Mg", "Mg", "Mg", "Au", "Au", "Au", "Au", "Mg", "Ge", "Mg", "Mg", "Mg", "Mg", "Ge", "Ge", "Ge", "Ge", "Ge", "Ge", "Ge", "Ge", "Ge", "Ge", "Ge", "Ge", "Ge", "Ge", "Ge", "Ge", "Ge", "Ge", "Ge", "Ge", "Ge", "Ge", "Ge", "Ge", "Ge", "Ge", "Ge", "Ge", "Ge", "Ge", "Ge", "Ge", "Ge", "Ge", "Ge", "Ge", "Ge", "Ge", "Ge", "Ge", "Ge", "Ge", "Ge", "Ge", "Ge", "Ge", "Ge", "Ge", "Ge", "Ge", "Ge", "Ge", "Ge", "Ge", "Ge", "Ge", "Ge", "Ge", "Ge", "Ge", "Ge", "Ge", "Ge", "Ge", "Ge", "Ge", "Ge", "Ge", "Ge", "Ge", "Ge", "Ge", "Ge", "Ge", "Ge", "Ge", "Ge", "Ge", "Ge", "Ge", "Ge", "Ge", "Ge", "Ge", "Ge", "Ge", "Ge", "Ge", "Ge", "Ge", "Ge", "Ge", "Ge", "Ge", "Ge", "Ge", "Ge", "Ge", "Ge", "Ge", "Ge", "Ge", "Ge", "Ge", "Ge", "Ge", "Ge", "Ge", "Ge", "Ge", "Ge", "Ge", "Ge", "Ge", "Ge", "Ge", "Ge", "Ge", "Ge", "Ge", "Ge", "Ge", "Ge", "Ge", "Ge", "Ge", "Ge", "Ge", "Mg", "Mg", "Mg", "Mg", "Mg", "Mg", "Mg", "Mg", "Au", "Mg", "Mg", "Au", "Au", "Au", "Au", "Mg", "Au", "Mg", "Mg", "Mg", "Mg", "Mg", "Mg", "Mg", "Mg", "Mg", "Mg", "Mg", "Au", "Au", "Au", "Au", "Au", "Au", "Mg", "Mg", "Mg", "Mg", "Mg", "Mg", "Mg", "Mg", "Mg", "Mg", "Mg", "Mg", "Au", "Au", "Au", "Au", "Au", "Au", "Mg", "Mg", "Mg", "Mg", "Mg", "Mg"], "cartesian_positions_angstrom": [[5.436, 12.69, -18.61], [6.776, 3.829, -16.833], [6.75, 7.556, -16.681], [3.422, 12.776, -15.571], [0.852, 3.4, -15.305], [1.027, 8.232, -15.662], [7.214, 1.016, -15.487], [7.33, 10.541, -15.495], [3.593, 3.836, -15.307], [3.662, 7.721, -15.308], [5.66, 5.79, -14.84], [4.67, 10.239, -14.501], [4.625, 1.369, -14.587], [0.838, 12.729, -14.609], [0.524, 5.906, -14.306], [5.964, 12.711, -14.319], [6.425, 3.378, -13.837], [1.928, 10.213, -13.954], [6.452, 8.235, -13.789], [1.927, 1.295, -13.92], [2.044, 5.784, -12.115], [6.043, 5.791, -12.111], [4.085, 9.351, -12.054], [4.087, 2.272, -12.08], [1.902, 12.743, -12.095], [0.081, 2.295, -11.978], [0.056, 9.286, -11.948], [6.008, 12.741, -11.864], [4.02, 6.979, -11.22], [2.086, 3.503, -11.139], [3.952, 13.879, -11.132], [0.063, 6.929, -11.097], [6.06, 3.474, -11.05], [6.075, 10.435, -11.019], [8.007, 13.91, -11.038], [2.053, 10.462, -11.043], [4.025, 6.965, -8.705], [2.051, 3.466, -8.658], [3.978, 13.895, -8.651], [8.018, 6.941, -8.629], [6.025, 10.421, -8.576], [0.001, 13.91, -8.589], [6.035, 3.481, -8.583], [2.014, 10.43, -8.579], [4.019, 4.663, -7.799], [2.01, 8.088, -7.804], [0.043, 4.626, -7.797], [5.997, 1.143, -7.795], [6.016, 8.099, -7.785], [-0.001, 11.592, -7.775], [4.021, 11.596, -7.776], [2.008, 1.166, -7.778], [6.02, 8.11, -5.325], [2.007, 8.11, -5.325], [8.027, 11.585, -5.325], [6.02, 1.158, -5.325], [4.013, 11.585, -5.325], [2.007, 1.158, -5.325], [8.027, 4.634, -5.325], [4.013, 4.634, -5.325], [0.0, 9.268, -4.506], [4.013, 9.268, -4.506], [2.007, 12.744, -4.506], [0.0, 2.317, -4.506], [6.02, 12.744, -4.506], [4.013, 2.317, -4.506], [2.007, 5.793, -4.506], [6.02, 5.793, -4.506], [8.027, 9.268, -2.048], [4.013, 9.268, -2.048], [2.007, 12.744, -2.048], [8.027, 2.317, -2.048], [6.02, 12.744, -2.048], [4.013, 2.317, -2.048], [2.007, 5.793, -2.048], [6.02, 5.793, -2.048], [2.007, 10.427, -1.229], [6.02, 10.427, -1.229], [4.013, 13.902, -1.229], [2.007, 3.476, -1.229], [0.0, 13.902, -1.229], [6.02, 3.476, -1.229], [4.013, 6.951, -1.229], [0.0, 6.951, -1.229], [2.007, 10.427, 1.229], [6.02, 10.427, 1.229], [4.013, 13.902, 1.229], [2.007, 3.476, 1.229], [8.027, 13.902, 1.229], [6.02, 3.476, 1.229], [4.013, 6.951, 1.229], [8.027, 6.951, 1.229], [4.013, 11.585, 2.048], [0.0, 11.585, 2.048], [6.02, 1.158, 2.048], [4.013, 4.634, 2.048], [2.007, 1.158, 2.048], [0.0, 4.634, 2.048], [6.02, 8.11, 2.048], [2.007, 8.11, 2.048], [4.013, 11.585, 4.506], [8.027, 11.585, 4.506], [6.02, 1.158, 4.506], [4.013, 4.634, 4.506], [2.007, 1.158, 4.506], [8.027, 4.634, 4.506], [6.02, 8.11, 4.506], [2.007, 8.11, 4.506], [6.02, 12.744, 5.325], [2.007, 12.744, 5.325], [0.0, 2.317, 5.325], [6.02, 5.793, 5.325], [4.013, 2.317, 5.325], [2.007, 5.793, 5.325], [0.0, 9.268, 5.325], [4.013, 9.268, 5.325], [6.027, 5.792, 7.778], [3.989, 2.318, 7.779], [-0.021, 2.304, 7.787], [1.979, 12.744, 7.781], [4.026, 9.279, 7.789], [8.026, 9.263, 7.785], [1.992, 5.803, 7.805], [6.036, 12.733, 7.807], [5.996, 3.471, 8.588], [2.006, 10.428, 8.588], [4.03, 6.952, 8.604], [3.999, 13.894, 8.568], [1.975, 3.47, 8.615], [8.008, 6.961, 8.647], [0.002, 13.912, 8.683], [6.035, 10.413, 8.658], [5.99, 3.473, 11.048], [1.991, 10.429, 11.04], [4.1, 6.961, 11.071], [4.013, 0.046, 11.019], [1.944, 3.481, 11.088], [0.03, 6.98, 11.121], [0.022, 13.905, 11.188], [6.006, 10.421, 11.147], [2.098, 8.117, 11.926], [3.964, 4.617, 11.976], [6.024, 1.165, 12.033], [3.972, 11.608, 11.955], [7.932, 4.667, 12.004], [8.04, 11.562, 12.031], [2.046, 1.166, 12.168], [6.062, 8.119, 12.202], [4.775, 2.792, 13.894], [1.415, 12.659, 14.149], [1.43, 3.643, 14.028], [3.849, 6.397, 14.065], [4.587, -0.332, 13.867], [0.914, 8.179, 14.258], [3.994, 10.267, 14.329], [7.172, 10.681, 14.54], [5.902, 8.172, 14.911], [7.105, 5.603, 14.553], [7.604, 1.173, 15.48], [2.475, 1.232, 14.928], [1.634, 5.912, 15.622], [1.649, 10.39, 15.782], [5.959, 12.683, 15.936], [3.34, 3.826, 16.357], [6.022, 3.609, 16.08], [3.194, 8.188, 16.398], [3.324, 12.49, 16.532], [0.292, 12.35, 17.17], [0.04, 8.152, 17.065], [0.426, 3.793, 17.155], [5.543, 10.046, 17.094], [4.806, 1.238, 16.734], [5.436, 6.277, 17.09], [2.21, 10.31, 18.48], [1.912, 1.102, 17.786], [2.16, 6.004, 18.192], [7.552, 10.359, 18.994], [7.259, 1.312, 18.321], [7.532, 5.819, 18.881], [3.587, 8.12, 19.127], [3.113, 12.729, 19.231], [2.862, 3.45, 18.99], [6.197, 8.018, 19.565], [5.758, 12.99, 18.67], [5.619, 3.595, 18.844], [1.02, 8.03, 20.283], [0.503, 12.837, 20.221], [0.393, 3.359, 20.196], [5.123, 10.612, 20.073], [3.083, 1.158, 20.622], [3.301, 5.754, 20.771], [5.719, 10.404, 22.956], [6.188, 1.13, 20.898], [6.261, 5.62, 21.324], [0.29, 10.469, 21.958], [0.672, 1.167, 22.05], [0.819, 5.688, 22.083], [4.714, 8.062, 21.923], [4.634, 12.729, 21.841], [4.656, 3.379, 21.458], [2.286, 7.728, 23.084], [2.126, 12.897, 22.908], [2.108, 3.373, 22.694], [-0.685, 7.954, 22.981], [-0.86, 12.995, 23.076], [-1.018, 3.256, 23.106]]}, "structure_relaxed_in_r2scan": {"lattice_angstrom": [[8.027, 0.0, 0.0], [0.0, 13.902, 0.0], [-2.601, -2.389, 40.297]], "species": ["Mg", "Mg", "Mg", "Mg", "Au", "Au", "Mg", "Mg", "Mg", "Mg", "Au", "Au", "Au", "Au", "Mg", "Ge", "Mg", "Mg", "Mg", "Mg", "Ge", "Ge", "Ge", "Ge", "Ge", "Ge", "Ge", "Ge", "Ge", "Ge", "Ge", "Ge", "Ge", "Ge", "Ge", "Ge", "Ge", "Ge", "Ge", "Ge", "Ge", "Ge", "Ge", "Ge", "Ge", "Ge", "Ge", "Ge", "Ge", "Ge", "Ge", "Ge", "Ge", "Ge", "Ge", "Ge", "Ge", "Ge", "Ge", "Ge", "Ge", "Ge", "Ge", "Ge", "Ge", "Ge", "Ge", "Ge", "Ge", "Ge", "Ge", "Ge", "Ge", "Ge", "Ge", "Ge", "Ge", "Ge", "Ge", "Ge", "Ge", "Ge", "Ge", "Ge", "Ge", "Ge", "Ge", "Ge", "Ge", "Ge", "Ge", "Ge", "Ge", "Ge", "Ge", "Ge", "Ge", "Ge", "Ge", "Ge", "Ge", "Ge", "Ge", "Ge", "Ge", "Ge", "Ge", "Ge", "Ge", "Ge", "Ge", "Ge", "Ge", "Ge", "Ge", "Ge", "Ge", "Ge", "Ge", "Ge", "Ge", "Ge", "Ge", "Ge", "Ge", "Ge", "Ge", "Ge", "Ge", "Ge", "Ge", "Ge", "Ge", "Ge", "Ge", "Ge", "Ge", "Ge", "Ge", "Ge", "Ge", "Ge", "Ge", "Ge", "Ge", "Ge", "Ge", "Ge", "Mg", "Mg", "Mg", "Mg", "Mg", "Mg", "Mg", "Mg", "Au", "Mg", "Mg", "Au", "Au", "Au", "Au", "Mg", "Au", "Mg", "Mg", "Mg", "Mg", "Mg", "Mg", "Mg", "Mg", "Mg", "Mg", "Mg", "Au", "Au", "Au", "Au", "Au", "Au", "Mg", "Mg", "Mg", "Mg", "Mg", "Mg", "Mg", "Mg", "Mg", "Mg", "Mg", "Mg", "Au", "Au", "Au", "Au", "Au", "Au", "Mg", "Mg", "Mg", "Mg", "Mg", "Mg"], "cartesian_positions_angstrom": [[5.477, 12.698, -18.642], [6.798, 3.836, -16.848], [6.769, 7.533, -16.68], [3.436, 12.794, -15.588], [0.844, 3.381, -15.29], [1.03, 8.207, -15.624], [7.188, 0.972, -15.505], [7.332, 10.551, -15.522], [3.599, 3.841, -15.283], [3.684, 7.718, -15.321], [5.679, 5.783, -14.836], [4.648, 10.194, -14.527], [4.599, 1.399, -14.629], [0.856, 12.711, -14.642], [0.584, 5.888, -14.279], [5.952, 12.671, -14.266], [6.415, 3.356, -13.829], [1.911, 10.201, -13.916], [6.473, 8.235, -13.776], [1.91, 1.281, -13.881], [2.039, 5.79, -12.069], [6.041, 5.792, -12.078], [4.079, 9.365, -12.028], [4.068, 2.253, -12.062], [1.884, 12.743, -12.086], [0.079, 2.314, -11.943], [0.036, 9.267, -11.898], [6.003, 12.748, -11.824], [4.016, 6.987, -11.208], [2.081, 3.512, -11.117], [3.939, 13.866, -11.112], [0.06, 6.922, -11.06], [6.042, 3.471, -11.042], [6.066, 10.441, -10.999], [8.006, 13.917, -11.028], [2.039, 10.465, -11.03], [4.026, 6.965, -8.695], [2.049, 3.468, -8.642], [3.979, 13.89, -8.636], [8.012, 6.936, -8.602], [6.021, 10.419, -8.561], [0.0, 13.914, -8.58], [6.023, 3.479, -8.57], [2.011, 10.425, -8.565], [4.015, 4.664, -7.8], [2.013, 8.089, -7.808], [0.034, 4.622, -7.796], [5.995, 1.142, -7.798], [6.012, 8.1, -7.785], [-0.004, 11.596, -7.776], [4.018, 11.593, -7.776], [2.009, 1.168, -7.781], [6.02, 8.11, -5.325], [2.007, 8.11, -5.325], [8.027, 11.585, -5.325], [6.02, 1.158, -5.325], [4.013, 11.585, -5.325], [2.007, 1.158, -5.325], [8.027, 4.634, -5.325], [4.013, 4.634, -5.325], [0.0, 9.268, -4.506], [4.013, 9.268, -4.506], [2.007, 12.744, -4.506], [0.0, 2.317, -4.506], [6.02, 12.744, -4.506], [4.013, 2.317, -4.506], [2.007, 5.793, -4.506], [6.02, 5.793, -4.506], [8.027, 9.268, -2.048], [4.013, 9.268, -2.048], [2.007, 12.744, -2.048], [8.027, 2.317, -2.048], [6.02, 12.744, -2.048], [4.013, 2.317, -2.048], [2.007, 5.793, -2.048], [6.02, 5.793, -2.048], [2.007, 10.427, -1.229], [6.02, 10.427, -1.229], [4.013, 13.902, -1.229], [2.007, 3.476, -1.229], [0.0, 13.902, -1.229], [6.02, 3.476, -1.229], [4.013, 6.951, -1.229], [0.0, 6.951, -1.229], [2.007, 10.427, 1.229], [6.02, 10.427, 1.229], [4.013, 13.902, 1.229], [2.007, 3.476, 1.229], [8.027, 13.902, 1.229], [6.02, 3.476, 1.229], [4.013, 6.951, 1.229], [8.027, 6.951, 1.229], [4.013, 11.585, 2.048], [0.0, 11.585, 2.048], [6.02, 1.158, 2.048], [4.013, 4.634, 2.048], [2.007, 1.158, 2.048], [0.0, 4.634, 2.048], [6.02, 8.11, 2.048], [2.007, 8.11, 2.048], [4.013, 11.585, 4.506], [8.027, 11.585, 4.506], [6.02, 1.158, 4.506], [4.013, 4.634, 4.506], [2.007, 1.158, 4.506], [8.027, 4.634, 4.506], [6.02, 8.11, 4.506], [2.007, 8.11, 4.506], [6.02, 12.744, 5.325], [2.007, 12.744, 5.325], [0.0, 2.317, 5.325], [6.02, 5.793, 5.325], [4.013, 2.317, 5.325], [2.007, 5.793, 5.325], [0.0, 9.268, 5.325], [4.013, 9.268, 5.325], [6.028, 5.79, 7.778], [4.0, 2.314, 7.78], [-0.009, 2.309, 7.787], [1.987, 12.741, 7.782], [4.025, 9.28, 7.789], [8.028, 9.264, 7.786], [1.999, 5.8, 7.808], [6.041, 12.737, 7.81], [6.007, 3.472, 8.578], [2.008, 10.428, 8.586], [4.031, 6.957, 8.589], [4.004, 13.892, 8.56], [1.991, 3.468, 8.603], [8.012, 6.96, 8.629], [0.012, 13.918, 8.663], [6.035, 10.419, 8.642], [6.009, 3.47, 11.028], [1.998, 10.425, 11.031], [4.105, 6.973, 11.051], [4.02, 0.041, 11.008], [1.97, 3.48, 11.075], [0.027, 6.979, 11.098], [0.04, 13.91, 11.158], [6.021, 10.413, 11.125], [2.094, 8.116, 11.91], [3.989, 4.638, 11.95], [6.044, 1.165, 11.994], [3.988, 11.603, 11.923], [7.959, 4.663, 11.972], [8.048, 11.572, 11.994], [2.064, 1.167, 12.142], [6.067, 8.117, 12.17], [4.814, 2.798, 13.849], [1.417, 12.665, 14.124], [1.452, 3.634, 14.004], [3.832, 6.43, 14.015], [4.604, -0.326, 13.833], [0.921, 8.178, 14.243], [3.97, 10.236, 14.274], [7.178, 10.698, 14.489], [5.923, 8.168, 14.87], [7.117, 5.578, 14.49], [7.615, 1.191, 15.442], [2.487, 1.228, 14.908], [1.643, 5.912, 15.607], [1.655, 10.388, 15.781], [5.978, 12.692, 15.915], [3.337, 3.806, 16.341], [6.03, 3.609, 16.051], [3.23, 8.188, 16.399], [3.326, 12.508, 16.508], [0.291, 12.347, 17.189], [0.065, 8.147, 17.058], [0.408, 3.808, 17.168], [5.598, 10.052, 17.05], [4.82, 1.242, 16.683], [5.508, 6.249, 17.014], [2.228, 10.327, 18.488], [1.903, 1.115, 17.769], [2.181, 6.002, 18.194], [7.562, 10.323, 18.977], [7.246, 1.34, 18.316], [7.553, 5.837, 18.889], [3.58, 8.125, 19.138], [3.068, 12.785, 19.214], [2.847, 3.445, 19.004], [6.174, 8.007, 19.57], [5.722, 13.025, 18.663], [5.602, 3.61, 18.844], [1.003, 8.039, 20.321], [0.476, 12.813, 20.259], [0.376, 3.348, 20.206], [5.143, 10.622, 20.086], [3.034, 1.17, 20.658], [3.275, 5.752, 20.816], [5.714, 10.404, 23.0], [6.17, 1.139, 20.91], [6.261, 5.636, 21.342], [0.278, 10.48, 21.999], [0.626, 1.177, 22.106], [0.82, 5.69, 22.124], [4.702, 8.088, 21.945], [4.598, 12.716, 21.849], [4.632, 3.392, 21.485], [2.273, 7.743, 23.133], [2.089, 12.911, 22.95], [2.082, 3.372, 22.749], [-0.704, 7.94, 23.077], [-0.91, 13.007, 23.146], [-1.072, 3.248, 23.15]]}}], "notes_on_the_results": {"notes": ["at hole barriers under 0.02 eV the Fermi level is inside r²SCAN's own valence band, whose holes may hold the barrier up", "the search could add or remove atoms at the chemical potentials given, as if from a reservoir, and the interface energy includes what that gained; had the two crystals been their only source, with pure elements left over, the same cells would give 0.81 J/m², or less if those elements reacted in turn"]}, "run_times": ["structure search with the learned potential PET-MAD (206 atoms): 938 s on 16 vCPUs (AMD EPYC).", "r²SCAN relaxation in our DFT code (206 atoms): 294 s on 60 vCPUs (AMD EPYC).", "r²SCAN single point in our DFT code (206 atoms): 443 s on 60 vCPUs (AMD EPYC)."]}